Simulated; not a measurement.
{"property": "adsorption energy", "adsorbate": "aniline", "adsorbate_name": "aniline", "adsorbate_formula": "C6H7N", "surface": "TiN(111), with a full layer of O in the places of the next N", "series": ["Adsorption of ammonia and the primary amines, RNH2, on TiN(111), with a full layer of O in the places of the next N, changing the group R", "Adsorption of substituted benzenes on TiN(111), with a full layer of O in the places of the next N, changing the substituent", "Adsorption of aniline on TiN(111), changing how the surface is ended"], "definition": "The energy of the slab with one adsorbate, less those of the relaxed clean slab and the free adsorbate, so that a negative one means binding. It has no zero-point, thermal or spin–orbit term.", "method": "Plane-wave PAW DFT, with a dipole correction and Gaussian smearing of 0.2 eV, extrapolated to none. r²SCAN+rVV10 relaxed the slabs at a cutoff of 570 eV with a shifted 2×2 mesh, and their energies are single points with a shifted 3×3 mesh. rev-vdW-DF2 and vdW-DF2 each relaxed the lowest structure and its references again, with no search of its own (so a looser form may be lower in it) and with the slab scaled to its own lattice, at 510 eV (570 for vdW-DF2). The free adsorbate is in a box, at Γ with 0.01 eV of smearing, relaxed from a conformer that the learned potential OrbMol chose. The DFT code's cutoffs are the middle of a smooth edge, and its single points have its search for lower electronic states. The slab's runs have no spin.", "slab": "The slab was cut from the bulk crystal, with 7 atomic layers, of which 4 are Ti. The lowest 3 are held at the bulk's places. A held layer of O covers its back. Its cell has 48 Ti, 36 N and 24 O, and one adsorbate on one side, which is 1.08 per nm².", "search": "The learned potential PET-MAD with D3 and another learned potential proposed poses from 240 starts and 62 further moves. DFT took a few steps in 10 trials, and went on to relax 5. The search was for the whole molecule, and didn't look for its reactions, whose products may lie much lower. Starts were put in contact, so a barrier may lie between the gas and a structure here.", "known_errors": "This sort of face wasn't checked against measurements. On others r²SCAN+rVV10 mostly bound small adsorbates too strongly, with mean errors of 23% for atoms, radicals and CO on bare metals, 31% for other molecules there and 41% on bare conducting compounds. Against the RPA on its own structures, on Cu, Ru, Mo and TiN, r²SCAN+rVV10 bound molecules more strongly by 0.42 eV on average (44%, in 38 cases), and atoms and radicals by 0.45 eV (12%, in 17). rev-vdW-DF2 did so by 21% and 13%. In 70 random cases, two searches that were at least as thorough as this one differed by over 0.05 eV in five (by up to 1.2 eV, or about 50%), and in a sixth only one of them found a minimum with the molecule whole. So a lower structure is missed in a few per cent or more. In 25 cases, 1.3 to 2 times the area moved the energy by 0.02 eV on average (1%), and 0.19 at most. On ten metallic faces two more held layers moved CO's and O's energies by 0.06 eV on average (2%), and by 0.13 at most.", "notes": ["The full, ordered layer is an idealised ending."], "adsorption_energy_eV": {"r²SCAN+rVV10": -0.92, "rev-vdW-DF2": -0.77, "vdW-DF2": -1.12}, "agreement": "The 3 functionals agree on the sign. They span 0.35 eV, or 38% of r²SCAN+rVV10's value.", "in_r²SCAN+rVV10": {"geometry": {"about": "A bond here is a distance within 0.4 Å of the sum of two covalent radii, or 0.3 Å with H.", "binding": "5 of its C are each bonded to 1 Ti of the surface. It donates 2 hydrogen bonds. Within the slab 3 Ti–N bonds opened.", "bonds_to_the_surface": {"adsorbate C (which had bonds to 2 C and 1 H) to surface Ti (which had 3 N and 3 O among its neighbours)": {"ang": [2.45, 2.53, 2.53, 2.67, 2.68], "bond_index_ICOBI": [0.17, 0.12, 0.12, 0.1, 0.1]}}, "hydrogen_bonds_ang": [{"adsorbate N–H···O": 2.24}, {"adsorbate N–H···O": 2.25}], "height_of_its_lowest_N_over_the_outermost_O_ang": 2.46, "its_most_changed_bonds_free_and_adsorbed_ang": {"C–N": [[1.39, 1.347]], "C–C": [[1.399, 1.417], [1.399, 1.417], [1.39, 1.404], [1.39, 1.404]]}, "largest_move_in_the_slab_but_for_H_ang": {"Ti": 1.68}, "shortest_distance_to_its_periodic_images_ang": 4.91}, "parts_of_the_energy_eV": {"straining_the_slab": 1.7, "straining_the_adsorbate": 0.11, "between_its_periodic_images_without_the_slab": 0.0, "joining_the_two_in_those_shapes": -2.73}, "rVV10's_term_within_the_whole_eV": -0.41, "bader_charges_e": {"net_on_the_adsorbate's_atoms": 0.23, "at_its_closest_bonds_before_and_after": {"adsorbate C (which had bonds to 2 C and 1 H)": [-0.02, -0.12], "surface Ti (which had 3 N and 3 O among its neighbours)": [2.09, 2.14]}}, "dipole_of_the_free_adsorbate_debye": 1.7, "work_function_clean_and_covered_eV": [5.64, 3.3], "d_band_centre_of_the_clean_site_from_the_fermi_level_eV": {"Ti": 0.69}, "other_relaxed_structures": [{"binding": "Its N is bonded to 1 Ti of the surface.", "closest_bonds": ["adsorbate N (which had bonds to 1 C and 2 H) to surface Ti (which had 3 N and 3 O among its neighbours), 2.30 Å"], "energy_from_the_same_zero_eV": -0.91}, {"binding": "No atom of it is within bonding distance of the surface, and it has no ordinary hydrogen bond.", "energy_from_the_same_zero_eV": -0.73}], "structure": {"about": "In Å, from the slab's nearest atom, with z along the outward normal.", "cell_ang": [[10.347, 0.0, 0.0], [-5.174, 8.961, 0.0], [0.0, 0.0, 30.0]], "adsorbate": ["N -1.03 -1.47 2.47", "C -2.35 -1.48 2.71", "C -3.09 -0.27 2.78", "C -4.46 -0.28 2.95", "C -5.18 -1.49 3.02", "C -4.46 -2.69 2.95", "C -3.08 -2.69 2.78", "H -0.63 -2.31 2.06", "H -0.64 -0.64 2.05", "H -2.57 0.67 2.62", "H -5.00 0.66 2.93", "H -6.26 -1.49 3.09", "H -4.99 -3.63 2.94", "H -2.56 -3.63 2.62"], "nearest_atoms_of_the_slab": ["O 0.00 0.00 0.00", "O 0.00 -2.98 0.00", "Ti -4.30 -1.49 0.73", "O -2.60 -1.49 0.04", "O -2.57 1.49 0.00", "O -2.58 -4.47 0.00", "O -5.16 -0.02 0.11", "O -5.16 -2.96 0.11", "Ti -1.76 0.01 -1.07", "Ti -1.76 -2.98 -1.06", "O -7.75 -1.49 0.00", "Ti 0.89 -1.48 -0.92", "O -5.17 2.99 -0.01", "O -5.17 -5.98 -0.01", "N -3.42 0.06 -2.25", "N -6.09 -1.49 -2.24", "N -3.42 -3.04 -2.25"]}}, "as_the_other_functionals_relaxed_it": {"rev-vdW-DF2": {"lattice_longer_by_percent": 0.1, "bond_from_its_C_to_Ti_ang": 2.46}, "vdW-DF2": {"lattice_longer_by_percent": 2.5, "binding": "3 of its C are each bonded to 1 Ti of the surface. Within the slab 3 Ti–N bonds opened.", "bond_from_its_C_to_Ti_ang": 2.48}}, "orbital_levels_from_the_vacuum_eV": {"about": "An empty level within 1.2 eV of the vacuum is left out.", "r²SCAN+rVV10": {"free_adsorbate": {"highest_filled": -5.13}}}, "runs_below": "They are those on the slab with its adsorbate, and any that ran out of memory. The references' had like inputs, and are left out with their warnings. The first steps were stopped after six on purpose, which the DFT code can call a failure.", "run_times": ["relaxations with a learned potential, and not DFT (122 atoms): 21 s on one shared H100.", "search for poses with the learned potential PET-MAD-S 1.6.0 and D3 (122 atoms): 1,244 s on 16 vCPUs (AMD EPYC).", "r²SCAN+rVV10 first steps from several poses in the DFT code, 3 runs (122 atoms): 581 to 1,001 s each on 8 vCPUs (AMD EPYC).", "r²SCAN+rVV10 relaxation, 5 runs (122 atoms): 69 to 883 s each on 8 vCPUs (AMD EPYC).", "run in the DFT code that needed more memory, 2 runs: 558 to 759 s each on 8 vCPUs (AMD EPYC).", "r²SCAN+rVV10 single point (122 atoms): 431 s on 16 vCPUs (AMD EPYC).", "r²SCAN+rVV10 single point, 2 runs (122 atoms): 439 to 696 s each on 8 vCPUs (AMD EPYC).", "rev-vdW-DF2 relaxation (122 atoms): 264 s on 8 vCPUs (AMD EPYC).", "rev-vdW-DF2 single point (122 atoms): 181 s on 8 vCPUs (AMD EPYC).", "vdW-DF2 relaxation (122 atoms): 822 s on 8 vCPUs (AMD EPYC).", "vdW-DF2 single point (122 atoms): 212 s on 8 vCPUs (AMD EPYC)."]}